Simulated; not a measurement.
{"what": "The passage of one Ru atom through monolayer 1H-MoSe₂ with a vacancy of one Mo and all its six Se neighbours.", "series": ["Metals through monolayer 1H-MoSe₂ with a vacancy of one Mo and all its six Se neighbours (the metal changes)", "Ru through openings in monolayer 1H-MoSe₂ (the opening changes)"], "method": "Plane-wave PAW DFT in our DFT code, with a smooth cutoff about 450 eV, Gaussian smearing of 0.01 eV, a dipole correction and a search for lower electronic states at each minimum and top. Structures, and every value that names no other method, are from r²SCAN+rVV10 on Γ alone, at its own lattice constant. The values of HSE06+rVV10, rev-vdW-DF2, RPBE are single points at those structures, and not their own minima or saddles. HSE06's rVV10 has our DFT code's own fitted damping. RPBE has no dispersion. Each value under energies includes the change that r²SCAN+rVV10 gave on a Γ-centred 3×3 k-mesh. The periodic cell is neutral, with one guest, and the sheet free-standing, with no substrate, metal film or field. Energies are static, with no zero-point or thermal terms, and with collinear spin and no spin–orbit coupling.", "search": "The learned potential PET-MAD-S 1.6 proposed the structures: it dropped the atom on up to ten spots of each face (or of one, where they're alike) and put it at 16 random places in the sheet, all within 3.9 Å of the defect's middle, and relaxed 6 ways through, of which 1 had its minima relaxed in DFT. The minima and tops given here were then relaxed in r²SCAN+rVV10, with every atom free and the cell fixed, the tops by a climbing elastic band. The atom was also dropped into the widest channel, and straight over the potential's best landing, in r²SCAN+rVV10 itself. The path is the lowest over all those hops, which may be joined through copies by symmetry. Hops that looked far lower than the highest weren't climbed. No path was tried on which the atom stays behind in place of one of the sheet's, so a lower route may exist. The landings and the path were chosen on the coarser k-mesh. In choosing the deepest minimum, two more within 0.15 eV of the lowest were also compared on the finer one.", "lab_check": "The barriers are unchecked, as we found no measured one for a metal's passage through a known opening. Against related measurements, mostly on supported sheets or bulk crystals, r²SCAN+rVV10 missed two of our marks. Taking a top under the free atom's energy plus 0.3 eV as passable, it gave 4 of 5 reported outcomes (3 of them inferred with DFT's help), but not the only one that was blocked, Au at bilayer silica. For K on graphene it gave a binding 46% (0.46 eV) stronger, and a height just over 7% lower, than those on graphite, against marks of 25% and 7%. It met our marks on 6 bond lengths in graphene's holes (1.2% off on average; 4 are EXAFS fits of N-doped carbon powders) and on adatoms' sites and magnetism (5 of 6 right, but not Co's site).", "known_errors": "The search can miss a lower path or minimum. A second one, with other random starts and twice the effort, moved 5 of 58 random cases' barriers by over 0.1 eV: one down by 0.4 eV (53%), and four up by 8 to 14%. Another learned potential led DFT to a barrier over 0.1 eV lower in 2 of 27 (by 4 to 5%), and to such a deeper minimum in 1 of 28 (by 7% of its binding). Cells about twice as large moved 10 barriers by 0.05 eV on average (1.5% of their mean, but 45% of the smallest), and their binding energies by up to 7%, though the cases that depend most on the k-mesh weren't among them. In 4 cases VASP, on the same structures, differed by up to 0.02 eV in the barrier (at most 8%) and up to 0.13 eV in the binding energy (29% of that one).", "definitions": "A minimum counts if the guest has pulled none of the sheet's atoms from its place and lies within 4.7 Å of the defect's axis, or else only where no other was found. A landing is the lowest such one that an atom dropped from that side relaxed into, which can lie within the sheet, or at which the proposed paths stopped at over 2.2 Å from the middle on that side, if the way from there has the same top. A barrier is the path's top over that landing, so it leaves out the energy to get away again afterwards. The binding energy is the free atom's and the empty sheet's, less that of the deepest minimum that counts, which needn't lie on the path. A height is over the sheet's middle plane, as that lies about the atom. The solid metal is hcp Ru.", "empty_sheet": {"cell": "Mo26Se48", "unstrained_lattice_constant_A": 3.304, "faces_are_alike": true, "widest_straight_channel_radius_to_the_nuclei_A": 3.23, "cell_moment_muB": {"r²SCAN+rVV10": 4.0, "HSE06+rVV10": 4.0, "rev-vdW-DF2": 0.01, "RPBE": 4.0}, "highest_filled_and_lowest_empty_level_from_the_upper_vacuum_eV": {"r²SCAN+rVV10": [-5.34, -5.01], "HSE06+rVV10": [-5.64, -4.82]}, "about": "This is the lowest form that was found from starts near the plain cut. One whose atoms have hopped to other sites could be lower.", "largest_move_as_the_opening_relaxed_A": 0.41}, "free_atom_moment_muB": {"r²SCAN+rVV10": 4.0, "HSE06+rVV10": 4.0, "rev-vdW-DF2": 4.0, "RPBE": 4.0}, "outcome": "A trap lies on the path, out of which the atom has to climb about 1.1 eV in r²SCAN+rVV10, more than the barrier from above. A negative barrier means that those single points put the top's structure under the landing's, so that they show no barrier at that structure. In r²SCAN+rVV10 the opening holds the atom 3.5 eV more tightly than the perfect sheet does, not counting the sheet's own gain, so getting away costs more than passing.", "energies": {"barrier_from_above_eV": {"r²SCAN+rVV10": 0.51, "HSE06+rVV10": -0.09, "rev-vdW-DF2": 0.7, "RPBE": 0.81}, "top_over_the_free_atom_eV": {"r²SCAN+rVV10": -6.04, "HSE06+rVV10": -5.45, "rev-vdW-DF2": -6.56, "RPBE": -5.63}, "deepest_minimum_over_the_solid_metal_eV": {"r²SCAN+rVV10": 0.13}, "top_over_the_solid_metal_eV": {"r²SCAN+rVV10": 0.63}, "deepest_minimum_over_an_adatom_on_the_perfect_sheet_eV": {"r²SCAN+rVV10": -4.08, "HSE06+rVV10": -3.18, "rev-vdW-DF2": -4.46, "RPBE": -4.53}, "top_over_an_adatom_on_the_perfect_sheet_eV": {"r²SCAN+rVV10": -3.57, "HSE06+rVV10": -3.27, "rev-vdW-DF2": -3.76, "RPBE": -3.72}}, "landing_from_above": {"height_A": 0.41, "nearest_neighbours_A": {"Se": [2.44, 2.44], "Mo": [2.56, 2.56, 3.15, 3.16]}, "guest_hirshfeld_moment_muB": 0.0, "guest_bader_charge_e": -0.12, "sheet_bonds_opened": ["Mo–Se from 2.65 to 3.97 Å", "Mo–Se from 2.65 to 3.97 Å"], "largest_move_of_a_sheet_atom_A": 1.28, "cell_moment_muB": {"r²SCAN+rVV10": 0.0, "HSE06+rVV10": 0.0, "rev-vdW-DF2": 0.0, "RPBE": 0.0}, "highest_filled_and_lowest_empty_level_from_the_upper_vacuum_eV": {"r²SCAN+rVV10": [-5.34, -5.03], "HSE06+rVV10": [-5.56, -5.11]}}, "top_of_the_path": {"height_A": 0.0, "nearest_neighbours_A": {"Mo": [2.51, 2.52], "Se": [2.78, 2.78]}, "guest_hirshfeld_moment_muB": 1.91, "guest_bader_charge_e": -0.03, "largest_move_of_a_sheet_atom_A": 0.21, "cell_moment_muB": {"r²SCAN+rVV10": 0.0, "HSE06+rVV10": 0.0, "rev-vdW-DF2": 0.0, "RPBE": 0.0}, "highest_filled_and_lowest_empty_level_from_the_upper_vacuum_eV": {"r²SCAN+rVV10": [-5.4, -5.06], "HSE06+rVV10": [-5.67, -4.99]}, "energy_of_bending_the_sheet_alone_eV": 0.4}, "lower_minimum_with_an_atom_of_the_sheet_out_of_its_place": {"under_the_deepest_that_counts_eV": 0.62, "height_A": -0.34, "from_the_axis_A": 1.16, "nearest_neighbours_A": {"Se": [2.39, 2.58], "Mo": [2.42, 2.63, 3.16]}, "sheet_bonds_opened": ["Mo–Se from 2.65 to 5.34 Å", "Mo–Se from 2.58 to 3.58 Å"], "sheet_bonds_made": ["Mo–Se from 4.76 to 2.62 Å"]}, "path": {"about": "From above to below, in r²SCAN+rVV10, without the finer mesh. Energies count from the landing from above, and the images' include the smearing's entropy.", "steps": [{"minimum_eV": 0.0, "height_A": 0.41, "nearest_neighbours_A": {"Se": [2.44, 2.44], "Mo": [2.56, 2.56, 3.15, 3.16]}}, {"hop": "climbed", "top_eV": 0.46, "images_height_A": [0.41, 0.46, 0.37, 0.32, 0.0, -0.32, -0.33, -0.47, -0.41], "images_eV": [0.0, -0.08, 0.27, 0.23, 0.46, 0.22, 0.25, -0.07, 0.0], "images_cell_moment_muB": [0.0, 0.0, 0.0, 0.0, 0.0, 0.0, 0.0, 0.0, 0.0], "its_dips_relaxed": [{"minimum_eV": -0.62, "height_A": -0.34, "nearest_neighbours_A": {"Se": [2.39, 2.58], "Mo": [2.42, 2.63, 3.16]}}, {"minimum_eV": -0.62, "height_A": 0.34, "nearest_neighbours_A": {"Se": [2.39, 2.58], "Mo": [2.42, 2.63, 3.17]}}]}, {"minimum_eV": 0.0, "height_A": -0.41, "nearest_neighbours_A": {"Se": [2.44, 2.44], "Mo": [2.56, 2.56, 3.15, 3.16]}}], "crosses_this_far_from_the_axis_A": 1.0, "higher_paths_tops_eV": [0.5]}, "structures": {"about": "Cartesian positions in Å, from r²SCAN+rVV10, of the guest and of 24 of the sheet's atoms about its way.", "cell": [[14.866, 8.583, 0.0], [-14.866, 8.583, 0.0], [0.0, 0.0, 17.0]], "empty": ["Mo 3.23 -0.29 0.00", "Se 4.89 -0.98 1.68", "Se 4.89 -0.98 -1.68", "Se -2.96 1.71 1.56", "Se -2.96 1.71 -1.56", "Mo -1.33 2.95 0.00", "Se -1.60 4.72 1.68", "Se -1.60 4.72 -1.68", "Mo 1.36 2.97 0.00", "Se 2.98 1.72 1.58", "Se 2.98 1.72 -1.58", "Se 1.60 4.74 1.69", "Se 1.60 4.74 -1.69", "Mo 4.81 2.80 0.00", "Mo -1.89 -2.66 0.00", "Se 0.00 -3.44 1.58", "Se 0.00 -3.44 -1.58", "Mo 1.86 -2.65 0.00", "Se 3.29 -3.75 1.69", "Se 3.29 -3.75 -1.68", "Se -3.30 -3.76 1.69", "Se -4.89 -0.98 1.68", "Se -4.89 -0.98 -1.68", "Mo -3.22 -0.32 0.00"], "landing_from_above": ["Ru 0.50 -0.29 0.47", "Mo 3.00 -0.14 -0.04", "Se 4.76 -0.87 1.61", "Se 4.82 -0.95 -1.67", "Se -2.88 1.66 1.60", "Se -2.90 1.68 -1.62", "Mo -1.24 2.79 0.00", "Se -1.56 4.63 1.66", "Se -1.56 4.63 -1.66", "Mo 1.25 2.75 0.04", "Se 1.88 1.15 1.88", "Se 3.00 1.78 -1.58", "Se 1.65 4.60 1.65", "Se 1.61 4.63 -1.67", "Mo 4.90 2.83 -0.08", "Mo -1.75 -2.46 0.04", "Se -0.06 -2.20 1.88", "Se -0.04 -3.48 -1.58", "Mo 1.62 -2.53 -0.04", "Se 3.14 -3.69 1.61", "Se 3.23 -3.71 -1.67", "Se -3.16 -3.73 1.65", "Se -4.79 -0.97 1.66", "Se -4.79 -0.96 -1.66", "Mo -3.04 -0.33 0.00"], "top_of_the_path": ["Ru 0.88 0.51 0.00", "Mo 3.25 -0.33 0.00", "Se 4.89 -1.02 1.71", "Se 4.89 -1.02 -1.71", "Se -2.95 1.75 1.62", "Se -2.95 1.75 -1.62", "Mo -1.33 2.86 0.00", "Se -1.61 4.70 1.66", "Se -1.61 4.70 -1.66", "Mo 1.34 2.98 0.00", "Se 2.84 1.64 1.61", "Se 2.84 1.64 -1.61", "Se 1.57 4.75 1.71", "Se 1.57 4.75 -1.71", "Mo 4.74 2.74 0.00", "Mo -1.69 -2.58 0.00", "Se 0.04 -3.43 1.62", "Se 0.04 -3.43 -1.62", "Mo 1.81 -2.58 0.00", "Se 3.26 -3.74 1.66", "Se 3.26 -3.74 -1.66", "Se -3.23 -3.71 1.64", "Se -4.83 -0.94 1.64", "Se -4.83 -0.94 -1.64", "Mo -3.08 -0.18 0.00"]}, "run_times": ["relaxation with r²SCAN+rVV10 in our DFT code (3 atoms): 7 s on 8 vCPUs (AMD EPYC).", "starting structures, relaxed by the learned potential PET-MAD-S 1.6 (74 atoms): 54 s on 4 vCPUs (AMD EPYC).", "r²SCAN+rVV10 relaxations in our DFT code, with searches for lower electronic states, 27 runs (74 to 75 atoms): 634 to 2,716 s each on 16 vCPUs (AMD EPYC, Intel Xeon).", "a search for resting places and paths, by the learned potential PET-MAD-S 1.6 (75 atoms): 381 s on 8 vCPUs (Intel Xeon).", "r²SCAN+rVV10 climbing elastic band in our DFT code, with a search for lower electronic states at its top, 4 runs (75 atoms): 1,085 to 8,260 s each on 16 vCPUs (AMD EPYC, Intel Xeon).", "single points in our DFT code, with searches for lower electronic states, by r²SCAN+rVV10, rev-vdW-DF2, RPBE, 6 runs (1 to 75 atoms): 30 to 3,616 s each on 16 vCPUs (AMD EPYC, Intel Xeon).", "HSE06+rVV10 single point in our DFT code, started from r²SCAN+rVV10's, with searches for lower electronic states, 3 runs (74 to 75 atoms): 144 to 257 s each on one H100.", "single points in our DFT code, with searches for lower electronic states, by r²SCAN+rVV10 (74 atoms): 1,422 s on 16 vCPUs (Intel Xeon).", "HSE06+rVV10 single point in our DFT code, started from r²SCAN+rVV10's, with searches for lower electronic states (1 atoms): 26 s on one H200.", "r²SCAN+rVV10 relaxation of the solid metal in our DFT code (2 atoms): 10 s on 8 vCPUs (AMD EPYC)."]}